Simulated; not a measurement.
{"formula": "BN", "space_group": "P6_3/mmc", "property": "barrier to an ion's migration", "of": {"ion": "B", "charge": 3, "mechanism": "interstitial", "path": "the easiest"}, "method": {"name": "a search for hops in the learned potential PET-MAD, which gave no path to be calculated in r²SCAN+rVV10", "program": "UPET 0.3.1 and ASE 3.30", "known_error": "For insulators' own interstitials we have compared only four barriers with measurements, and plain r²SCAN was 0.2 to 0.4 eV too low for F in three fluorites, and 0.06 for Ag in AgBr."}, "notes": ["Within one search, any second potential only recalculates the energies, with no atom moved, and its figures aren't given here.", "The remaining notes are on the crystal's structure and ground state.", "The gap in r²SCAN+rVV10 is typically 20 to 30% too narrow, by our tests."], "values": {"barrier_eV": null}, "structure": {"cell": {"a": 2.499, "c": 7.006}, "sites": [["B", "2c", "1/3", "2/3", 0.25], ["N", "2b", 0, 0, 0.25]], "relaxed_in": "r²SCAN+rVV10", "starting_structure": "a calculated one from the Materials Project"}, "ground_state": {"method": "r²SCAN+rVV10", "program": "dft", "energy_above_hull_meV_per_atom": 14, "magnetic_order": "none"}, "notes_on_the_results": {"notes": ["No barrier is given, since the perfect crystal is unstable in the learned potential PET-MAD: relaxed from small random shifts, its atoms end up to 0.7 Å from their sites, and its energy falls by 6 meV per atom, which is too far for the search to follow hops between those sites. That rests on structures that the potential relaxed and DFT didn't.", "The remaining notes are on the crystal's structure and ground state.", "The crystal lies 14 meV per atom above another structure of this formula, a measured one (COD 9008997) in space group P6_3/mmc too but with its atoms arranged differently."]}, "run_times": {"this_property": ["The learned potential PET-MAD, relaxations and nudged elastic bands for an interstitial's hops, unfinished (49 atoms): 29 s on 16 vCPUs (AMD EPYC)."]}}